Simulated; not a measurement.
{"formula": "LaBO3", "space_group": "Pnma", "property": "point defect", "of": {"defect": "O vacancy", "site": ["O", "8d", 0.0869, 0.0183, 0.8236]}, "method": {"name": "r²SCAN supercell at one k-point, searched from several starting structures in PBEsol, corrected for its size, and set against HSE06's band edges", "program": "VASP 6.6.1, with our DFT code for the band edges and the permittivity, and pydefect 0.10.1 for the correction", "known_error": "Seven anion vacancies' levels were 0.6 eV from measured ones on average; formation energies were 0.5 eV off for Schottky and Frenkel pairs, nearly all in halides, and a like calculation of neutral oxygen vacancies was 0.8 eV off."}, "notes": ["The remaining notes are on the crystal's structure and ground state.", "The gap in r²SCAN is typically 20 to 30% too narrow, by our tests."], "caution": "Some of these results are doubtful; see the notes after them.", "structure": {"cell": {"a": 5.864, "b": 5.116, "c": 8.266}, "sites": [["La", "4c", 0.2436, 0.25, 0.0845], ["B", "4c", 0.0825, 0.25, 0.7395], ["O", "4c", 0.0958, 0.25, 0.5742], ["O", "8d", 0.0869, 0.0183, 0.8236]], "relaxed_in": "r²SCAN", "starting_structure": "a measured one from the Crystallography Open Database"}, "values": {"stable_charges": null, "transition_levels": null, "formation_energy_with_fermi_level_at_valence_band_top_eV": null, "formation_energy_with_fermi_level_in_mid_gap_eV": null}, "ground_state": {"method": "r²SCAN", "program": "our DFT code", "energy_above_hull_meV_per_atom": 0, "magnetic_order": "none"}, "notes_on_the_results": {"notes": ["Charges from +2 to −2 were calculated, in a supercell of 80 atoms whose images lie 10.2 Å apart. There, at one mean-value k-point, away from Γ, VASP relaxed ten defect structures with PBEsol, and then, with r²SCAN, the best at each charge that the defect held. A relaxation stops, often at its first step in the second functional, once it is predicted to gain under 4 meV more in the first or 8 meV in the second, and that gain is counted. One that runs out of steps may have up to 50 meV left. The size correction (after Kumagai and Oba) uses a static permittivity of 13.0 to 15.4 by axis. Of two sites it is on the one that is lowest at a charge of +2, by 0.00 eV in PBEsol. Its other charges were started only there, and on another site its levels may differ.", "The band edges are HSE06's, by our DFT code, 6.7 eV apart. Aligned by the mean electrostatic potential, HSE06's valence-band top lies 0.77 eV below r²SCAN's, and its conduction-band bottom 0.61 eV above r²SCAN's, whose gap is 5.30 eV with the supercell's settings. Unless it is said below, a deep level stays put while those edges move, so its depth changes by that edge's shift.", "The defect's levels aren't settled, since at a charge of +1 and −1 a run didn't finish or didn't settle.", "The study goes on without counting those runs of the defect, so none of the numbers below is settled. As the Fermi level rises through the gap, the defect's charge goes from +2 to +1, then 0, then −1, then −2. (+2/+1) lies 3.28 eV above the valence-band top and 3.40 eV below the conduction-band bottom. (+1/0) lies 3.53 eV above the valence-band top and 3.14 eV below the conduction-band bottom. (0/−1) lies 5.44 eV above the valence-band top and 1.23 eV below the conduction-band bottom. (−1/−2) lies 5.54 eV above the valence-band top and 1.13 eV below the conduction-band bottom.", "At a charge of +2, its nearest B (at first 1.37 Å away) moves about 0.3 Å outwards. At a charge of +1, with one unpaired electron and 60% of the atoms' spin on one B and one O, its nearest B (at first 1.37 Å away) moves about 0.05 Å inwards. At a charge of 0, its nearest B (at first 1.37 Å away) moves about 0.15 Å inwards. At a charge of −1, with one unpaired electron and 76% of the atoms' spin on two La, two B and two O, its nearest B (at first 1.37 Å away) moves about 0.1 Å outwards. At a charge of −2, its nearest B (at first 1.37 Å away) moves by under 0.05 Å on average.", "Formation energy, not settled: 1.46 eV with the Fermi level in mid-gap (−5.15 eV at the valence-band top and −0.71 eV at the conduction-band bottom), under the conditions of growth that favour the defect most, with a chemical potential, counted from the element at 0 K, of −4.73 eV for O, in equilibrium with solid La₂₆O₂₇(BO₃)₈ from the Materials Project and solid LaB₆ from the Materials Project. Under the conditions that favour it least, it costs 3.63 eV more. Where the energy is below zero, the defect would form until it had moved the Fermi level.", "At a charge of +2 the defect can capture an electron from the conduction-band bottom, which frees 3.40 eV. Its luminescence isn't settled, since its levels aren't, so these numbers are only for information. The atoms then move, by 4.3 amu^½ Å in mass-weighted distance, and give 2.02 eV to phonons, so the emission peaks at 1.37 eV. Of that relaxation, 0.41 eV is the correction for the cell's size, mostly for the ions' polarisation beyond it. The motion and its forces are only those within the cell. By the forces that set off that motion, the phonons' mean energy is 47 meV, and so the Huang–Rhys factor is 43. That makes the band 0.73 eV wide at half its height in the cold, and 0.86 eV at 300 K. The two states' parabolas cross 0.23 eV up, which is the classical barrier to capture without light. Any error in HSE06's gap passes into these energies.", "At a charge of +1 and −1 at least one starting structure didn't settle, or rearranged the whole cell, and is left out. Much of the conduction-band bottom lies on La, whose 4f levels r²SCAN misplaces, so the defect's levels are less sure than usual."]}, "run_times": {"this_property": ["Our DFT code, r²SCAN single point (20 atoms, 36 k-points): 7 s on 4 vCPUs (AMD EPYC).", "Our DFT code, HSE06 single point with band energies (20 atoms, 24 k-points, bands at 5 k-points): 78 s on 16 vCPUs (AMD EPYC).", "Our DFT code, r²SCAN single point with band energies (20 atoms, 90 k-points, bands at 4 k-points): 11 s on 4 vCPUs (AMD EPYC).", "Our DFT code, r²SCAN DFPT Γ-point phonons, permittivity and Born charges with their ground state (20 atoms, 36 k-points, further k-points of its own for the field's response): 32 s on 16 vCPUs (AMD EPYC).", "pydefect, finite-size charge corrections, 13 runs: 2 to 3 s each on 4 vCPUs (AMD EPYC), summing to 33 s.", "Its runs, timed or not, include those on the perfect crystal, and any on an element, but not those behind its hull of competing phases."]}}